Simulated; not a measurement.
{"material": "amorphous SiO₂/largely crystalline HfO₂ with an oxide layer of 75% Gd and 25% Ba", "family": "dipole layers between amorphous silica and largely crystalline hafnia", "design": {"dopant": "Ba", "codopant": "Gd", "share": 75}, "added_cations_1e14_per_cm2": {"Ba": 1.81, "Gd": 5.44}, "method": "Learned potentials made this structure. NEP89 quenched the two films, and PET-MAD relaxed them, and then, with every mass set to 25 u, melted the middle of the stack at 5000 K, held it at 3200 K for 4.5 ps, cooled it to 1400 K in 9 ps and then to 100 K, and relaxed it. r²SCAN in VASP at 420 eV (PAW, Γ point, dipole correction) then relaxed it for up to 12 steps, towards 0.12 eV/Å. Atoms tagged 0 stayed where the potentials put them, and those tagged 2 moved as one body. A threshold shift is the vacuum step of a blank, which is the same stack with a layer of HfO₂, less this stack's. The learned potential is poor for open 4f shells, so it melted Y in place of Gd, and only the DFT relaxation tells the two apart. There Gd is trivalent, with its 4f electrons held in the core, so their levels are left out of the gap. Our DFT code has no PAW file of Eu, Gd or Yb with 4f in the core, so VASP calculated these cells. The undoped ones are our DFT code's.", "check_against_measurements": "This method missed its check: for six elements, differences between mean shifts were 0.32 V off, where 0.25 was allowed and predicting no change gives 0.44. That supports a large change's direction, and not its size. The other quantities are unchecked. No measured shift was compared for Ba. Measured with Gd alone, in other stacks: about −0.35 V from a cap of unknown dose, though +0.11 V without the gate's silicon overlayer (Caraveo-Frescas et al., Applied Physics Letters, 2012).", "limits": "There is no silicon channel, gate metal or fixed charge, and the layer was put at the interface by hand. The potentials have no explicit long-range electrostatics. PET-MAD's energies favour large dipoles more than r²SCAN's do, so it probably exaggerates differences between layers. The slab's free faces can set its gap. The melt's height is fixed by an assumed volume for each oxide, which the added thickness mostly repeats.", "note": "This is one small glass. Its step scatters from glass to glass by 0.6 to 1.2 V, depending on the layer, so only the mean of many is a prediction. A state's shares are of its weight inside VASP's PAW spheres, and another division would give other shares.", "zero_of_the_shifts": "The blank only adds HfO₂ to HfO₂, which should shift nothing, yet its vacuum step lies 0.26 ± 0.05 V from that of the stack with no layer, for an unknown cause. So the zero of these shifts is unsure by about that much, and those from the blank were mostly more negative than the measured ones.", "threshold_shift_of_all_cells_V": {"mean": -0.857, "standard_error": 0.074, "cells": 128, "mean_from_the_stack_with_no_layer": -0.592}, "r2SCAN": {"vacuum_step_hafnia_less_silica_eV": -0.391, "slab_gap_eV": 3.782, "highest_filled_state_shares": {"Si": 0.0, "O": 0.87, "Hf": 0.06, "Gd": 0.06, "Ba": 0.0}, "lowest_empty_state_shares": {"Si": 0.08, "O": 0.27, "Hf": 0.08, "Gd": 0.57, "Ba": 0.01}, "threshold_shift_V": -1.914, "largest_force_left_eV_per_angstrom": 0.118, "dopants": {"Ba": {"effective_coordination_number": 5.87, "oxygen_bond_angstrom": 2.751, "share_of_its_oxygens_on_Si": 0.57, "share_of_its_oxygens_on_Hf": 0.64}, "Gd": {"effective_coordination_number": 5.21, "oxygen_bond_angstrom": 2.283, "share_of_its_oxygens_on_Si": 0.5, "share_of_its_oxygens_on_Hf": 0.58}}, "Si_O_Si_bridges": 40, "oxygens_on_one_Si": 16, "O_O_bonds": 0}, "structure_from_the_learned_potentials": {"cell_angstrom": [10.5, 10.5, 30.0], "elements": "Si O Si Si Si O O Si O O Si O O O O O Si O Si O O O O Si O Si Si O O O O Si O O O Si Si Si O O O Si Si Si Si O Si O O O O O O Si O O Si O O O O O O O O O Si O O Si O O Hf Hf O O O O Hf O Hf O O O O O O O Hf O O O O Hf Hf O O O Hf Hf O O Hf Hf O O O Hf O O O O O O O Hf Hf O Hf O O O O O O O O Hf O Hf O Hf Hf O O Hf O Hf O Hf O Hf Hf O O Gd O Gd O O O Gd Gd O O Gd O Gd O Ba O O Ba", "tags": "0001010000011000011101010110001101000011101101101010110000110100111010112122212111221112112122221221222122112211222122111122111212112112212211111111111111111111111", "positions_angstrom": [[4.517, 4.554, 6.466], [3.075, 4.313, 7.159], [4.161, 9.939, 6.483], [9.774, 7.359, 12.38], [8.043, 7.101, 6.548], [4.278, 0.452, 10.523], [4.951, 3.144, 5.809], [3.866, 0.668, 8.964], [1.1, 3.578, 8.826], [8.564, 9.489, 8.914], [5.426, 1.963, 6.826], [10.128, 10.485, 11.201], [9.455, 3.579, 14.455], [9.339, 2.092, 8.554], [1.422, 2.11, 6.718], [8.844, 5.83, 5.952], [1.598, 0.598, 7.299], [9.024, 7.328, 16.207], [3.847, 9.814, 11.62], [10.02, 9.702, 15.875], [9.036, 8.365, 6.61], [3.986, 5.674, 11.716], [6.899, 2.22, 7.392], [0.738, 0.219, 15.463], [2.257, 0.732, 8.777], [4.217, 6.921, 10.709], [9.559, 9.269, 10.242], [7.51, 6.721, 8.046], [4.508, 1.939, 8.18], [8.569, 0.456, 6.657], [9.205, 6.577, 18.701], [1.593, 8.087, 10.668], [5.689, 4.797, 7.572], [2.083, 4.487, 13.364], [2.621, 10.382, 6.263], [6.006, 6.187, 8.345], [9.541, 4.578, 6.667], [8.461, 1.982, 7.173], [2.777, 7.193, 9.985], [5.532, 6.326, 9.903], [2.301, 9.388, 11.317], [9.264, 9.726, 7.447], [3.477, 5.326, 13.272], [8.412, 7.542, 17.698], [1.624, 3.633, 7.273], [1.134, 2.026, 12.484], [0.069, 0.802, 12.569], [5.227, 0.574, 6.011], [9.598, 8.147, 13.78], [0.638, 4.596, 6.408], [4.488, 4.094, 13.684], [5.017, 7.252, 7.624], [0.856, 7.304, 11.906], [10.08, 8.163, 15.324], [9.304, 4.631, 8.301], [4.519, 5.859, 5.475], [5.155, 7.275, 5.997], [0.322, 10.137, 7.492], [0.789, 10.417, 13.791], [3.881, 10.387, 13.128], [6.736, 7.377, 5.614], [9.267, 5.869, 12.54], [4.384, 8.617, 5.576], [4.37, 9.854, 8.122], [0.414, 8.526, 9.663], [9.76, 3.592, 10.731], [8.347, 2.417, 14.053], [8.979, 3.137, 6.151], [2.16, 10.205, 16.027], [10.008, 3.449, 9.186], [3.568, 6.774, 13.919], [8.884, 8.188, 11.269], [3.689, 2.857, 23.005], [1.751, 7.091, 20.243], [8.932, 1.446, 22.52], [3.691, 1.485, 24.48], [1.942, 3.975, 22.703], [2.189, 9.755, 19.996], [0.19, 2.86, 23.0], [6.721, 5.655, 20.016], [5.416, 1.097, 20.254], [7.036, 3.152, 13.516], [5.438, 1.446, 22.519], [3.687, 6.745, 24.45], [0.261, 4.513, 17.267], [8.892, 4.113, 19.691], [5.34, 9.551, 19.669], [1.944, 9.232, 22.691], [1.536, 6.178, 17.097], [5.304, 4.594, 17.682], [7.19, 4.306, 24.524], [6.814, 7.448, 17.687], [3.686, 4.303, 24.525], [0.193, 8.115, 22.971], [5.438, 5.453, 24.089], [8.938, 3.972, 22.709], [0.49, 1.762, 15.773], [3.696, 9.541, 24.509], [8.943, 0.19, 24.097], [8.912, 1.942, 20.295], [5.438, 3.973, 22.713], [0.192, 4.305, 24.518], [7.192, 8.112, 22.976], [0.534, 4.093, 19.347], [0.189, 6.745, 24.443], [5.435, 6.7, 22.497], [3.745, 2.25, 20.877], [8.744, 6.027, 20.539], [5.447, 9.23, 22.694], [1.942, 6.705, 22.493], [1.615, 7.765, 18.299], [9.112, 1.383, 13.062], [7.187, 1.487, 24.481], [0.194, 9.543, 24.509], [0.192, 1.486, 24.47], [6.884, 3.984, 18.844], [3.694, 8.113, 22.973], [7.187, 6.745, 24.452], [5.069, 6.624, 16.7], [3.632, 7.635, 20.915], [6.125, 5.803, 15.21], [7.795, 4.034, 17.042], [8.934, 6.701, 22.494], [7.196, 9.542, 24.515], [7.525, 7.966, 20.814], [0.277, 5.576, 20.705], [0.282, 2.742, 20.904], [1.941, 5.453, 24.082], [4.446, 8.522, 16.196], [7.187, 2.859, 23.006], [1.702, 2.529, 18.789], [5.507, 7.522, 20.11], [8.939, 5.453, 24.084], [7.607, 0.322, 20.14], [3.772, 0.915, 18.796], [5.445, 0.191, 24.098], [1.946, 1.449, 22.518], [9.504, 3.02, 16.594], [8.942, 9.23, 22.692], [1.945, 0.191, 24.095], [9.154, 1.982, 18.267], [1.961, 1.151, 20.313], [9.05, 9.376, 20.222], [7.02, 2.726, 20.803], [10.309, 0.378, 20.314], [3.044, 8.729, 14.602], [4.089, 2.446, 15.823], [6.001, 3.701, 15.538], [1.059, 7.502, 15.477], [4.385, 7.213, 18.554], [4.658, 8.356, 11.405], [3.074, 2.362, 13.933], [3.366, 9.325, 18.238], [7.969, 1.804, 15.523], [3.227, 5.69, 16.412], [0.09, 4.08, 12.596], [8.802, 9.031, 18.272], [3.704, 2.925, 17.92], [5.908, 2.188, 18.576], [6.723, 5.616, 12.71], [0.011, 8.061, 20.858], [2.098, 5.362, 19.019], [7.058, 0.085, 17.269]]}, "structure_after_r2SCAN": {"cell_angstrom": [10.5, 10.5, 30.0], "elements": "Si O Si Si Si O O Si O O Si O O O O O Si O Si O O O O Si O Si Si O O O O Si O O O Si Si Si O O O Si Si Si Si O Si O O O O O O Si O O Si O O O O O O O O O Si O O Si O O Hf Hf O O O O Hf O Hf O O O O O O O Hf O O O O Hf Hf O O O Hf Hf O O Hf Hf O O O Hf O O O O O O O Hf Hf O Hf O O O O O O O O Hf O Hf O Hf Hf O O Hf O Hf O Hf O Hf Hf O O Gd O Gd O O O Gd Gd O O Gd O Gd O Ba O O Ba", "tags": "0001010000011000011101010110001101000011101101101010110000110100111010112122212111221112112122221221222122112211222122111122111212112112212211111111111111111111111", "positions_angstrom": [[4.517, 4.554, 6.466], [3.075, 4.313, 7.159], [4.161, 9.939, 6.483], [9.678, 7.137, 12.272], [8.043, 7.101, 6.548], [4.225, 0.377, 10.523], [4.951, 3.144, 5.809], [3.866, 0.668, 8.964], [1.1, 3.578, 8.826], [8.564, 9.489, 8.914], [5.426, 1.963, 6.826], [10.137, 10.176, 11.18], [9.133, 3.155, 14.336], [9.339, 2.092, 8.554], [1.422, 2.11, 6.718], [8.844, 5.83, 5.952], [1.598, 0.598, 7.299], [8.812, 6.967, 15.988], [3.77, 9.679, 11.558], [9.859, 9.346, 15.79], [9.036, 8.365, 6.61], [3.992, 5.515, 11.675], [6.899, 2.22, 7.392], [0.59, -0.132, 15.459], [2.257, 0.732, 8.777], [4.197, 6.788, 10.707], [9.533, 9.045, 10.176], [7.51, 6.721, 8.046], [4.508, 1.939, 8.18], [8.569, 0.456, 6.657], [8.869, 6.135, 18.472], [1.542, 7.897, 10.574], [5.689, 4.797, 7.572], [2.005, 4.24, 13.18], [2.621, 10.382, 6.263], [6.006, 6.187, 8.345], [9.541, 4.578, 6.667], [8.461, 1.982, 7.173], [2.765, 7.016, 9.944], [5.535, 6.256, 9.895], [2.245, 9.221, 11.199], [9.264, 9.726, 7.447], [3.415, 5.037, 13.18], [8.13, 7.132, 17.462], [1.624, 3.633, 7.273], [0.95, 1.736, 12.464], [-0.02, 0.45, 12.583], [5.227, 0.574, 6.011], [9.486, 7.986, 13.628], [0.638, 4.596, 6.408], [4.388, 3.749, 13.481], [5.017, 7.252, 7.624], [0.776, 7.131, 11.806], [9.903, 7.833, 15.188], [9.304, 4.631, 8.301], [4.519, 5.859, 5.475], [5.155, 7.275, 5.997], [0.322, 10.137, 7.492], [0.787, 10.096, 13.779], [3.752, 10.238, 13.066], [6.736, 7.377, 5.614], [9.179, 5.661, 12.526], [4.384, 8.617, 5.576], [4.37, 9.854, 8.122], [0.372, 8.308, 9.536], [9.684, 3.529, 10.717], [8.107, 1.914, 13.926], [8.979, 3.137, 6.151], [1.961, 9.794, 16.076], [10.008, 3.449, 9.186], [3.482, 6.439, 13.931], [8.817, 7.915, 11.104], [3.328, 2.376, 22.796], [1.39, 6.605, 20.071], [8.571, 0.965, 22.31], [3.33, 1.003, 24.27], [1.581, 3.494, 22.494], [1.826, 9.353, 19.838], [-0.171, 2.379, 22.791], [6.399, 5.248, 19.806], [5.067, 0.666, 20.057], [6.805, 2.564, 13.28], [5.077, 0.965, 22.31], [3.326, 6.263, 24.241], [-0.044, 4.085, 17.091], [8.552, 3.686, 19.526], [5.01, 9.106, 19.5], [1.583, 8.75, 22.482], [1.255, 5.723, 16.943], [5.046, 4.192, 17.47], [6.829, 3.824, 24.314], [6.54, 7.052, 17.35], [3.325, 3.821, 24.316], [-0.168, 7.634, 22.762], [5.077, 4.972, 23.88], [8.577, 3.491, 22.499], [0.264, 1.398, 15.714], [3.334, 9.06, 24.3], [8.582, -0.291, 23.888], [8.563, 1.493, 20.122], [5.076, 3.491, 22.504], [-0.169, 3.824, 24.309], [6.831, 7.63, 22.766], [0.193, 3.64, 19.166], [-0.172, 6.263, 24.234], [5.074, 6.218, 22.288], [3.395, 1.819, 20.696], [8.429, 5.617, 20.324], [5.086, 8.748, 22.485], [1.581, 6.223, 22.284], [1.317, 7.293, 18.146], [8.974, 0.85, 13.069], [6.826, 1.006, 24.271], [-0.167, 9.061, 24.3], [-0.169, 1.005, 24.261], [6.57, 3.566, 18.686], [3.333, 7.631, 22.764], [6.826, 6.264, 24.242], [4.8, 6.202, 16.462], [3.269, 7.188, 20.688], [5.924, 5.36, 15.034], [7.532, 3.606, 16.92], [8.573, 6.22, 22.285], [6.835, 9.06, 24.305], [7.175, 7.525, 20.617], [-0.068, 5.119, 20.51], [-0.072, 2.291, 20.712], [1.58, 4.972, 23.873], [4.243, 8.154, 16.045], [6.826, 2.377, 22.797], [1.368, 2.097, 18.621], [5.162, 7.069, 19.948], [8.578, 4.971, 23.875], [7.258, -0.111, 19.936], [3.474, 0.507, 18.638], [5.084, -0.291, 23.889], [1.584, 0.967, 22.308], [9.205, 2.577, 16.472], [8.581, 8.748, 22.483], [1.584, -0.291, 23.886], [8.888, 1.564, 18.128], [1.604, 0.729, 20.139], [8.688, 8.946, 20.038], [6.669, 2.284, 20.614], [9.945, -0.069, 20.148], [2.833, 8.43, 14.474], [3.856, 2.027, 15.629], [5.81, 3.242, 15.419], [0.856, 7.104, 15.313], [4.156, 6.739, 18.341], [4.598, 8.239, 11.39], [3.007, 1.981, 13.671], [3.061, 8.883, 18.107], [7.688, 1.365, 15.411], [2.936, 5.225, 16.26], [-0.038, 3.832, 12.661], [8.468, 8.615, 18.085], [3.383, 2.537, 17.735], [5.587, 1.779, 18.383], [6.678, 5.032, 12.544], [-0.378, 7.576, 20.642], [1.773, 4.902, 18.849], [6.603, -0.44, 17.075]]}, "run_times": ["melt and quench of 2 cells with the learned potential PET-MAD, 64 runs (163 atoms): 2,073 to 5,103 s each on 4 vCPUs (AMD EPYC, Intel Xeon).", "r²SCAN relaxation in VASP, 128 runs (163 atoms): 1,079 to 4,768 s each on 16 vCPUs (AMD EPYC, Intel Xeon).", "HSE06 single point in VASP, 4 runs (163 atoms): 1,829 to 2,457 s each on 16 vCPUs (AMD EPYC, Intel Xeon)."]}